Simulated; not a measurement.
{"formula": "Cs3KTl2H6", "space_group": "P-3m1", "property": "effective masses", "method": {"name": "r²SCAN+rVV10 without spin–orbit coupling or phonons, as the bare bands' conductivity masses, averaged over each edge's carriers at 300 K", "program": "The DFT code and BoltzTraP2 26.3.1", "known_error": "In our tests against HSE06 with spin–orbit coupling, r²SCAN's mean masses were 8% off for the electrons of 12 semiconductors and 13% off for the holes of nine, which were mostly too light."}, "notes": ["A carrier's mass is the harmonic mean over directions.", "The distance to the next band is the least at one k-point, among the states within 0.1 eV of the edge.", "Spin–orbit coupling on its heavy atoms can change the masses markedly.", "The remaining notes are on the crystal's structure and ground state.", "The gap in r²SCAN+rVV10 is typically 20 to 30% too narrow, by our tests."], "values": {"electron_mass_mₑ": 0.4, "electron_masses_by_direction_mₑ": {"in the ab plane": 0.38, "along c": 0.43}, "electron_density_of_states_mass_mₑ": 0.62, "effective_density_of_conduction_states_at_300_K_per_cm3": 1.2e+19, "conduction_bottom_at": "K", "distance_to_the_next_conduction_band_eV": 1.33, "hole_mass_mₑ": 0.63, "hole_masses_by_direction_mₑ": {"in the ab plane": 1.3, "along c": 0.31}, "hole_density_of_states_mass_mₑ": 0.74, "effective_density_of_valence_states_at_300_K_per_cm3": 1.6e+19, "valence_top_at": "Γ", "distance_to_the_next_valence_band_eV": 1.19}, "structure": {"cell": {"a": 6.472, "c": 8.128}, "sites": [["Cs", "1a", 0, 0, 0], ["Cs", "2d", "1/3", "2/3", 0.3327], ["K", "1b", 0, 0, 0.5], ["Tl", "2d", "1/3", "2/3", 0.841], ["H", "6i", 0.1886, 0.8114, 0.6925]], "relaxed_in": "r²SCAN+rVV10", "starting_structure": "a calculated one from the Alexandria database"}, "ground_state": {"method": "r²SCAN+rVV10", "program": "dft", "energy_above_hull_meV_per_atom": 0, "magnetic_order": "none"}, "run_times": {"this_property": ["r²SCAN+rVV10 single point with band energies (12 atoms, 36 k-points, bands at 31 k-points): 12 s on 4 vCPUs (AMD EPYC).", "r²SCAN+rVV10 single point with band energies, 5 runs (12 atoms, 36 k-points): from 6 s (bands at 40 k-points) to 11 s (bands at 320 k-points) on 16 vCPUs (AMD EPYC), summing to 45 s.", "BoltzTraP2, band interpolation and Boltzmann transport (12 atoms, 3 bands, 366 irreducible k-points): 12 s on 4 vCPUs (Intel Xeon).", "Together these used 14 vCPU-minutes."]}}